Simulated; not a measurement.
{"formula": "ThAuSi", "space_group": "P-6m2", "property": "dilute substitutional solute", "of": {"solute": "B", "on_the_site_of": "Si"}, "method": {"name": "r²SCAN supercell, relaxed in a fixed cell and corrected for its strain", "program": "dft", "known_error": "In pure non-magnetic metals, plain r²SCAN missed 22 measured heats of solution by 0.13 eV on average and up to 0.5, 32 changes of volume by 0.6 Å³ and up to 3.8, with transition metals' the worst, and 18 bindings with a vacancy by 0.07 eV and up to 0.2, and all three heats at saturation were 0.3 to 0.7 eV too high; no compound was checked."}, "notes": ["One atom of B took the place of one of Si in a supercell of 48 atoms that repeats every 11.2 Å, and the atoms were relaxed in the fixed cell.", "The values leave out spin–orbit coupling."], "values": {"replaces": "Si", "heat_of_solution_from_its_element_eV": 0.55, "chemical_potential_of_the_replaced_atom_for_that_heat_from_its_element_eV": -1.19, "heat_of_solution_at_saturation_eV": 1.28, "change_of_volume_Å3_per_solute_atom": -7.9}, "structure": {"cell": {"a": 4.285, "c": 4.202}, "sites": [["Th", "1a", 0, 0, 0], ["Au", "1d", "1/3", "2/3", 0.5], ["Si", "1f", "2/3", "1/3", 0.5]], "relaxed_in": "r²SCAN", "starting_structure": "a measured one from the Crystallography Open Database"}, "ground_state": {"method": "r²SCAN", "program": "dft", "energy_above_hull_meV_per_atom": 0, "magnetic_order": "none"}, "notes_on_the_results": {"notes": ["Its heat of solution on Si is 0.55 eV, counted from α-rhombohedral B (space group R-3m). That is for the growth of the host that favours the solute most, with a chemical potential, counted from the element at 0 K, of −1.19 eV for Si, in equilibrium with solid Th₇Au₁₀ (structure by analogy) and solid Th₃Si₂ from the Materials Project. At saturation the heat on Si is 1.28 eV, with chemical potentials, counted from the elements at 0 K, of −0.73 eV for B and −1.19 eV for Si, in equilibrium with solid Th₇Au₁₀ (structure by analogy), solid ThB₄ from the Materials Project and solid Th₃Si₂ from the Materials Project. That heat depends on how stable solid Th₇Au₁₀ really is, for which only a predicted structure was used. The higher the heat at saturation, the less dissolves there. The other elements' sites weren't calculated, and may be cheaper.", "Relaxing moves the nearest atoms: 3 Au by 0.14 Å inwards. The B ends 0.38 Å off the site, and as nearest neighbours has 3 Au at 2.38 Å. By the cell's stress and the host's bulk modulus, each atom of B would shrink the crystal by 7.9 Å³, or 35% of a mean atom's volume. For the fixed cell's strain, 0.02 eV has been taken off its energy there. The solute is set against the supercell relaxed without it, which lies 0.02 eV above the undistorted crystal. This state has no moments, and no run started with one on the solute.", "No site between the atoms was calculated, and B usually prefers one in a metal. The cell was relaxed again after the B had been pushed 0.3 Å off its place, so that no symmetry could hold it. That lowered the cell's energy by 0.08 eV for the lone B on Si, and the results above are for that form. A lower form may still have been missed. Zero-point motion and the entropy of vibrations are left out."]}, "run_times": {"this_property": ["Choice of a supercell: 2 s on 16 vCPUs (Intel Xeon).", "r²SCAN single point, 3 runs (3 atoms, 2,000 k-points): 15 to 29 s each on 4 vCPUs, summing to 68 s.", "r²SCAN single point, 3 runs (48 atoms, 5×5×5 k-mesh): 76 s to 2.9 min each on 16 vCPUs (AMD EPYC), summing to 6.6 min.", "r²SCAN relaxation in a fixed cell, 4 runs (48 atoms, 16 k-points): from 25 s to 85 s (both of those: 4 steps) on 16 vCPUs, summing to 3.2 min.", "Together these used 2.7 vCPU-hours.", "Its runs, timed or not, include those on the perfect crystal, but not any shared ones behind its elements' energies and its competing phases."]}}